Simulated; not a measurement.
{"property": "adsorption energy", "adsorbate": "O", "adsorbate_name": "oxygen atom", "adsorbate_formula": "O", "surface": "bare α-Al₂O₃(1-102)", "series": ["Adsorption of single atoms on bare α-Al₂O₃(1-102), changing the element", "Adsorption of OHx on bare α-Al₂O₃(1-102), changing the number of H", "Adsorption of O on bare Al₂O₃, changing its form and face", "Adsorption of O on α-Al₂O₃(1-102), changing how the surface is ended"], "definition": "The energy of the slab with one adsorbate, less those of the relaxed clean slab and the free adsorbate, so that a negative one means binding. It has no zero-point, thermal or spin–orbit term.", "method": "Plane-wave PAW DFT, with a dipole correction and Gaussian smearing of 0.01 eV, extrapolated to none. r²SCAN+rVV10 relaxed the slabs at a cutoff of 570 eV with the Γ point. rev-vdW-DF2, RPBE-D3, HSE06-D3 and ωB97M-V are self-consistent single points on those structures, at 510 eV (570 for ωB97M-V). D3 is the dftd3 library's, with zero damping for RPBE and Becke–Johnson damping for HSE06. The free adsorbate is in a box, at Γ. The DFT code's cutoffs are the middle of a smooth edge, and its single points have its search for lower electronic states. The slab's runs have no spin, and that with the adsorbate was tested for a magnetic state.", "slab": "The slab was cut from the bulk crystal, with 3 layers of five planes, of which the lowest is held. Its back is bare and relaxed. Its cell has 90 O and 60 Al, and one adsorbate on one side, which is 0.82 per nm².", "search": "The learned potential PET-MAD with D3 proposed poses from 64 starts and 8 further moves. DFT took a few steps in 12 trials, starting with 0 or 2 unpaired electrons, and went on to relax 3. The search didn't look for reactions with the surface or for sites beneath it, which may lie lower. Starts were put in contact, so a barrier may lie between the gas and a structure here.", "known_errors": "Against 25 measured energies of small molecules on bare MgO, TiO₂ and ZnO, r²SCAN+rVV10 passed our check. It missed them by 0.12 eV on average (20% of their mean), always binding too strongly, and changes between like cases by 0.08 eV (23%). The other methods' errors in the energies were 9% in rev-vdW-DF2, 17% in RPBE-D3, 24% in HSE06-D3 and 19% in ωB97M-V. None of those adsorbates was a radical or a reactive fragment, so this case counts as unchecked. In 76 adsorptions of molecules on silicon and, less often, its oxide and nitride, mostly weak ones, the mean differences from our values corrected to CCSD(T) were 8% (0.05 eV) for r²SCAN+rVV10, 10% for rev-vdW-DF2, 12% for ωB97M-V, 15% for RPBE-D3 and 17% for HSE06-D3. In 70 random cases, two searches that were at least as thorough as this one differed by over 0.05 eV in five (by up to 1.2 eV, or about 50%), and in a sixth only one of them found a minimum with the molecule whole. So a lower structure is missed in a few per cent or more. In 25 cases, 1.3 to 2 times the area moved the energy by 0.02 eV on average (1%), and 0.19 at most. In 27 cases on nine crystalline faces, a slab half as thick again moved it by 0.01 eV on average (1%) and 0.08 at most, but on rutile TiO₂(110) the thickness moved it by up to 0.3 eV (12%).", "adsorption_energy_eV": {"r²SCAN+rVV10": -1.79, "rev-vdW-DF2": -2.13, "RPBE-D3": -1.8, "HSE06-D3": -1.62, "ωB97M-V": -1.69}, "the_same_from_half_of_O2_eV": {"r²SCAN+rVV10": 1.05, "rev-vdW-DF2": 0.95, "RPBE-D3": 1.09, "HSE06-D3": 1.1, "ωB97M-V": 0.98}, "in_r²SCAN+rVV10": {"geometry": {"about": "A bond here is a distance within 0.4 Å of the sum of two covalent radii, or 0.3 Å with H.", "binding": "It is bonded to 1 Al and 1 O of the surface.", "bonds_to_the_surface": {"adsorbate O to surface Al (which had bonds to 5 O)": {"ang": [1.77], "bond_index_ICOBI": [0.57]}, "adsorbate O to surface O (which had bonds to 3 Al)": {"ang": [1.51], "bond_index_ICOBI": [0.94]}}, "height_of_its_lowest_O_over_the_outermost_O_ang": 1.14, "largest_move_in_the_slab_but_for_H_ang": {"O": 0.35}, "shortest_distance_to_its_periodic_images_ang": 10.8}, "parts_of_the_energy_eV": {"straining_the_slab": 1.28, "joining_the_two_in_those_shapes": -3.07}, "rVV10's_term_within_the_whole_eV": -0.08, "bader_charges_e": {"net_on_the_adsorbate's_atoms": -0.74, "at_its_closest_bonds_before_and_after": {"surface Al (which had bonds to 5 O)": [2.58, 2.59], "surface O (which had bonds to 3 Al)": [-1.7, -1.01]}}, "shift_of_the_vacuum_level_on_adsorption_eV": 0.45, "moments_muB": {"free_adsorbate": 2.0, "clean_slab": 0.0, "slab_with_the_adsorbate": 0.0, "of_which_on_the_adsorbate_by_hirshfeld": 0.0}, "vibrations": {"about": "Harmonic and unscaled. The slab is fixed but for atoms bonded to the adsorbate (unless 6.5 or more times as heavy as their partner), so some modes are partly the slab's. The zero-point change is with all of it fixed. The adsorbed list has only modes with over 12% of their kinetic energy on the adsorbate. Modes against the surface are rough, and those under 100 cm⁻¹ aren't listed.", "adsorbed_per_cm": [876], "change_of_zero_point_energy_on_adsorption_eV": 0.09}, "other_relaxed_structures": [{"binding": "It is bonded to 3 Al and 1 O of the surface. Within the slab 2 Al–O bonds opened.", "closest_bonds": ["adsorbate O to surface Al (which had bonds to 5 O), 1.82 Å", "adsorbate O to surface Al (which had bonds to 5 O), 1.98 Å"], "energy_from_the_same_zero_eV": -1.78}], "structure": {"about": "In Å, from the slab's nearest atom, with z along the outward normal.", "cell_ang": [[10.798, 0.0, 0.0], [0.674, 11.272, 0.0], [0.0, 0.0, 26.0]], "adsorbate": ["O 0.98 -0.72 0.89"], "nearest_atoms_of_the_slab": ["O 0.00 0.00 0.00", "Al 1.12 -1.77 -0.52", "O 2.69 -0.87 -1.24", "O -0.33 -2.85 -0.28", "O 2.12 1.69 -0.28", "Al 0.41 1.68 -0.65", "Al -0.79 -0.28 -1.98", "O 0.35 -1.68 -2.32", "O 1.93 -3.38 -1.16", "Al 2.56 0.82 -1.94", "O 0.72 0.94 -2.34", "O -1.49 1.37 -1.20", "O -2.26 -1.11 -1.18"]}}, "orbital_levels_from_the_vacuum_eV": {"about": "A thin slab's edges differ from a thick crystal's, and may be those of either face. An empty level within 1.2 eV of the vacuum is left out.", "r²SCAN+rVV10": {"clean_slab_over_the_whole_zone": {"highest_filled": -6.55, "lowest_empty": -1.76}, "free_adsorbate": {"highest_filled": -7.89, "lowest_empty": -5.43}, "with_the_adsorbate_on_the_mesh": {"highest_filled": -5.88, "lowest_empty": -2.17, "shares_of_those_on_the_adsorbate": [0.67, 0.0]}}, "HSE06": {"clean_slab_over_the_whole_zone": {"highest_filled": -7.35, "lowest_empty": -1.57}, "free_adsorbate": {"highest_filled": -9.06, "lowest_empty": -4.72}, "with_the_adsorbate_on_the_mesh": {"highest_filled": -6.85, "lowest_empty": -1.98, "shares_of_those_on_the_adsorbate": [0.65, 0.0]}}}, "runs_below": "They are those on the slab with its adsorbate, and any that ran out of memory. The references' had like inputs, and are left out with their warnings. The first steps were stopped after six on purpose, which the DFT code can call a failure.", "run_times": ["search for poses with the learned potential PET-MAD-S 1.6.0 and D3 (151 atoms): 585 s on 16 vCPUs (AMD EPYC).", "r²SCAN+rVV10 first steps from several poses in the DFT code, 3 runs (151 atoms): 368 to 769 s each on 8 vCPUs (AMD EPYC, Intel Xeon).", "r²SCAN+rVV10 forces at displaced structures, for vibrations, in the DFT code (151 atoms): 564 s on 8 vCPUs (AMD EPYC).", "r²SCAN+rVV10 single point, 3 runs (151 atoms): 68 to 198 s each on 8 vCPUs (AMD EPYC).", "rev-vdW-DF2 and RPBE single points (151 atoms): 51 s on 8 vCPUs (AMD EPYC).", "HSE06 single point (151 atoms): 18 s on one H200.", "ωB97M-V single point (151 atoms): 17 s on one H200."]}